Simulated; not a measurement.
{"formula": "Cu5Ge2", "space_group": "R3m", "property": "optical response and colour of a metal", "method": {"name": "r²SCAN", "program": "dft", "known_error": "In our tests on 21 metals, its reflectance near 633 nm missed the measured one by 4 percentage points in the median, but by 19 to 28 in copper, TiN and AuAl₂, and in an earlier test by 38 in VN."}, "notes": ["The spectrum is that of independent particles, without local fields or spin–orbit coupling. The free electrons' damping isn't calculated, but taken as 0.1 eV. The transitions between bands are smeared by 0.1 eV, and their lifetimes, which would smooth peaks and dips, are left out.", "A reflectance is a flat surface's at normal incidence, and the colour is that of its mirror reflection in daylight. They and ε are means over polarisations. The film is free-standing and has that mean ε, and the sunlight is AM1.5G. The sphere is far smaller than the wavelength, and a value for a range is a mean over photon energy. The dip is the lowest clear local minimum from 390 to 750 nm, and its place is only rough.", "r²SCAN puts the filled d bands of Cu too high, so any transitions from them begin too low, in a true metal by some tenths of an eV.", "The lowest plasmon is taken as the first energy at which ε₁ rises through zero with an ε₂ under 2, or under 5 if that zero is sharp. The strongest peak of energy loss can lie far higher. Over 8 eV ε₁ often grazes zero, so the plasmon can be many eV wide, and another zero could have counted. Its energy hasn't been tested against measurement."], "values": {"unscreened_plasma_energy_of_free_electrons_eV": 7.48, "least_unscreened_plasma_energy_over_polarisations_eV": 7.2, "polarisation_of_plasmon_and_onset": "none, as they are those of the mean ε", "lowest_plasmon_eV": 15.27, "interband_onset_eV": null, "reflectance_percent": {"450 nm": 54, "550 nm": 32, "633 nm": 63, "650 nm": 69}, "permittivity_at_633_nm": {"ε1": -5.9, "ε2": 5.4}, "dip_in_reflectance": {"wavelength_nm": 560, "reflectance_percent": 31}, "interband_ε2": {"0.5 eV": 61, "0.75 eV": 48, "1 eV": 20, "1.25 eV": 9.7, "1.5 eV": 6.2, "2 eV": 4.7, "3 eV": 16, "5 eV": 7.0}, "plasmonic_quality_−ε1/ε2_at_633_nm": 1.1, "colour_CIELAB": {"L*": 70, "a*": 20, "b*": -14, "C*": 24}, "sunlight_absorbed_by_an_opaque_piece_percent": 28, "daylight_through_a_10_nm_film_percent": 46, "width_of_hyperbolic_range_eV": 0.0, "absorption_of_a_small_sphere_in_water_um2_per_um3": {"400 to 700 nm": 20, "700 to 1350 nm": 2.7}, "mean_interband_ε2_from_800_to_2500_nm": 27}, "structure": {"cell": {"a": 4.067, "c": 19.574}, "sites": [["Cu", "3a", 0, 0, 0], ["Cu", "3a", 0, 0, 0.1237], ["Cu", "3a", 0, 0, 0.2535], ["Cu", "3a", 0, 0, 0.5066], ["Cu", "3a", 0, 0, 0.6378], ["Ge", "3a", 0, 0, 0.3825], ["Ge", "3a", 0, 0, 0.8708]], "relaxed_in": "r²SCAN", "starting_structure": "a calculated one from the Alexandria database"}, "ground_state": {"method": "r²SCAN", "program": "dft", "energy_above_hull_meV_per_atom": 88, "magnetic_order": "none"}, "notes_on_the_results": {"notes": ["The free electrons' plasma energy is 7.48 eV (7.6 across c and 7.2 along c). The mean ε₁ first rises through zero at 2.15 eV, but with an ε₂ of 6.2 that is too damped to count as a plasmon. The lowest zero that is sharp, or has little loss, is the plasmon at 15.27 eV.", "Up to 8 eV, the mean ε₂ of the transitions between bands has a local peak of 19 at 2.7 eV. It is already over 1 at 0.3 eV, the lowest energy that is looked at, so no onset is given. A clear window, in which it stays under 1 just above the plasmon, is looked for only where the plasmon lies under 5 eV.", "At 633 nm, depending on the polarisation, it reflects 64% across c and 61% along c, a contrast of 2 points by the unrounded values.", "Between 0.5 and 5 eV, a small sphere of it in water absorbs with its most prominent peak at 2.03 eV, where its cross-section for each volume is 40 μm² per μm³ and ε is −3.8 + 5.3i for the polarisation that absorbs most. By 5 eV that cross-section has risen further, to 74. The sphere's plasmon needs ε₁ near −3.5 and a small ε₂.", "The remaining notes are on the crystal's structure and ground state.", "Another structure of this formula, one from Alexandria in space group Cmcm, lies 15 meV per atom below the crystal."]}, "run_times": {"this_property": ["r²SCAN single point with independent-particle optics (7 atoms, 864 k-points, 93 bands, k·p interpolation between the k-points): 54 s on 4 vCPUs (AMD EPYC)."]}}